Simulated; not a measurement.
{"formula": "Sr2SiS4", "space_group": "P2_1/m", "property": "Seebeck coefficient against doping and temperature", "of": {"carriers": "electrons"}, "method": {"name": "Boltzmann equation at a constant relaxation time, on r²SCAN's bands with spin–orbit coupling", "program": "The DFT code and BoltzTraP2 26.3.1"}, "notes": ["BoltzTraP2 interpolated the bands from 321 k-points that symmetry leaves distinct, and misses further points near the edges by about 1 meV.", "Each mass is that of one parabolic band with as many electrons and the same conductivity or Seebeck coefficient.", "The values without an axis are for grains of all orientations side by side. In so low a symmetry the axes are the conductivity's principal ones, which are found anew at each doping and temperature.", "While one sign of carrier conducts, the coefficient depends on how the relaxation time changes with energy, and not on its length. The second set of values has scattering in proportion to the density of states, which in doped crystals missed measurements by more, nearly always falling short, and sometimes had the wrong sign.", "The highest power factor is sought among the dopings of 10¹⁷ to 10²¹ per cm³ that give the coefficient the carriers' own sign, and leave the Fermi level within 0.5 eV of the gap.", "Doping only moves the Fermi level in the static crystal's bands, which is crude at 10²¹ per cm³. Phonon drag and polarons are left out, and whether the crystal can be so doped or so heated isn't calculated.", "The remaining notes are on the crystal's structure and ground state.", "The gap in r²SCAN is typically 20 to 30% too narrow, by our tests."], "caution": "Some of these results are doubtful; see the notes after them.", "structure": {"cell": {"a": 6.602, "b": 6.659, "c": 8.261, "beta": 108.25}, "sites": [["Sr", "2e", 0.216, 0.25, 0.0482], ["Sr", "2e", 0.2751, 0.25, 0.5707], ["Si", "2e", 0.7788, 0.25, 0.2033], ["S", "2e", 0.5827, 0.25, 0.3644], ["S", "2e", 0.6134, 0.25, 0.9382], ["S", "4f", 0.0101, 0.5016, 0.737]], "relaxed_in": "r²SCAN", "starting_structure": "a calculated one from the Materials Project"}, "values": {"net_doping_per_cm3": [1e+18, 1e+19, 1e+20, 1e+21], "seebeck_coefficient_microvolt_per_K": {"300 K": [-493, -297, -122, -34], "600 K": [-585, -388, -200, -69], "900 K": [-643, -446, -253, -100]}, "seebeck_coefficient_with_scattering_by_density_of_states_microvolt_per_K": {"300 K": [-447, -254, -88, -16], "600 K": [-534, -337, -152, -27], "900 K": [-584, -387, -196, -41]}, "seebeck_coefficient_by_axis_microvolt_per_K": {"best conducting": {"300 K": [-495, -299, -125, -34], "600 K": [-590, -392, -204, -69], "900 K": [-647, -450, -257, -101]}, "second": {"300 K": [-479, -283, -106, -36], "600 K": [-561, -364, -175, -69], "900 K": [-658, -460, -266, -98]}, "third": {"300 K": [-510, -314, -135, -30], "600 K": [-604, -406, -216, -66], "900 K": [-618, -420, -229, -101]}}, "conductivity_over_relaxation_time_1e18_per_ohm_m_s": {"300 K": [0.031, 0.31, 3.1, 30], "600 K": [0.031, 0.31, 3.1, 29], "900 K": [0.03, 0.3, 3.0, 28]}, "conductivity_over_relaxation_time_by_axis_1e18_per_ohm_m_s": {"best conducting": {"300 K": [0.048, 0.48, 4.9, 50], "600 K": [0.049, 0.49, 5.0, 49], "900 K": [0.049, 0.49, 4.9, 47]}, "second": {"300 K": [0.028, 0.28, 2.5, 24], "600 K": [0.024, 0.24, 2.2, 24], "900 K": [0.021, 0.21, 2.2, 22]}, "third": {"300 K": [0.018, 0.18, 2.0, 14], "600 K": [0.02, 0.2, 2.1, 15], "900 K": [0.021, 0.21, 1.9, 15]}}, "fermi_level_above_the_conduction_band_bottom_eV": {"300 K": [-0.08, -0.02, 0.07, 0.33], "600 K": [-0.22, -0.1, 0.04, 0.32], "900 K": [-0.38, -0.2, -0.01, 0.3]}, "conductivity_mass_in_electron_masses": {"300 K": [0.9, 0.9, 0.9, 0.95], "600 K": [0.91, 0.91, 0.91, 0.97], "900 K": [0.93, 0.93, 0.93, 1.0]}, "seebeck_mass_in_electron_masses": {"300 K": [1.0, 1.0, 0.99, 1.1], "600 K": [1.0, 1.0, 1.0, 1.2], "900 K": [1.1, 1.1, 1.1, 1.2]}, "highest_power_factor_over_relaxation_time_1e10_W_per_m_K2_s": {"300 K": 4.7, "600 K": 15, "900 K": 28}, "doping_at_that_power_factor_per_cm3": {"300 K": 9e+19, "600 K": 4e+20, "900 K": 7e+20}, "seebeck_coefficient_at_that_power_factor_microvolt_per_K": {"300 K": -129, "600 K": -110, "900 K": -118}, "gap_of_these_bands_eV": 3.4}, "ground_state": {"method": "r²SCAN", "program": "dft", "energy_above_hull_meV_per_atom": 0, "magnetic_order": "none"}, "notes_on_the_results": {"notes": ["The bands have a gap of 3.40 eV, against a gap of 3.40 eV without spin–orbit coupling.", "Within 0.3 eV of their bottom, the conduction bands have minima at the zone-boundary point k = (0.5, 0, 0) (one valley). Here k is in the reciprocal axes of the conventional cell. Valleys with a barrier of under 15 meV between them count as one.", "The remaining notes are on the crystal's structure and ground state.", "Learned potentials relaxed some other structures of this formula and put them higher, and DFT didn't calculate them, so one may still be lower."], "on_the_method": {"known_error": "In our only tests with gaps over 1 eV in r²SCAN, on three oxides and TiCoSb, whose gaps reach 2.2 eV, it fell short of all 14 measured coefficients, typically by a third."}}, "run_times": {"this_property": ["r²SCAN+SOC single point with band energies, 3 runs (14 atoms, 24 k-points): from 22 s (bands at 39 k-points) to 63 s (bands at 175 k-points) on 16 vCPUs (AMD EPYC), summing to 2.3 min.", "BoltzTraP2, band interpolation and Boltzmann transport (14 atoms, 15 bands, 321 irreducible k-points): 5 s on 4 vCPUs (Intel Xeon).", "BoltzTraP2, band interpolation and search for valleys (14 atoms, 15 bands, 321 irreducible k-points): 2 s on 4 vCPUs (Intel Xeon).", "Together these used 38 vCPU-minutes."]}}